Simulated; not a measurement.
{"formula": "La6Bi2Sb3Se", "space_group": "C2/m", "property": "plasma frequency and Fermi velocity", "method": {"name": "r²SCAN+rVV10", "program": "The DFT code and BoltzTraP2 26.3.1", "known_error": "In our tests on 28 metals, its plasma frequencies missed the measured ones by 13% in the median and were mostly too high, most of all in the magnets Fe and FeSn, at 1.7 and 2.6 times the measured."}, "notes": ["BoltzTraP2 interpolated the bands from 144 irreducible k-points. The sums over the Fermi surface are at 300 K, without spin–orbit coupling. The plasma frequency is Drude's, unscreened. All electrons are taken to have one mean free path λ, which isn't calculated. Correlations that make electrons heavier are left out."], "values": {"plasma_frequency_eV": 2.59, "rms_fermi_velocity_1e5_m_per_s": 6.24, "resistivity_times_mean_free_path_1e-16_ohm_m2": 47.0, "lowest_plasma_frequency_eV": 2.28, "highest_plasma_frequency_eV": 2.8, "resistivity_times_mean_free_path_along_best_axis_1e-16_ohm_m2": 40.7, "resistivity_times_mean_free_path_along_worst_axis_1e-16_ohm_m2": 60.2}, "structure": {"cell": {"a": 19.998, "b": 4.59, "c": 9.192, "beta": 103.29}, "sites": [["La", "4i", 0.164, 0, 0.5786], ["La", "4i", 0.1656, 0, 0.086], ["La", "4i", 0.4981, 0, 0.7454], ["Bi", "4i", 0.3348, 0, 0.1688], ["Sb", "2a", 0, 0, 0], ["Sb", "4i", 0.3327, 0, 0.6651], ["Se", "2c", 0, 0, 0.5]], "relaxed_in": "r²SCAN+rVV10", "starting_structure": "a calculated one from the Alexandria database"}, "ground_state": {"method": "r²SCAN+rVV10", "program": "dft", "energy_above_hull_meV_per_atom": 8, "magnetic_order": "none"}, "notes_on_the_results": {"notes": ["The plasma frequency is 2.80 eV along b, 2.66 normal to the ab plane and 2.28 along a, with a root mean square of 2.59. On their own k-mesh, these sums have 0.23 states per eV and atom at the Fermi level.", "The resistivity times λ is 40.7 × 10⁻¹⁶ Ω m² along b, 44.1 normal to the ab plane and 60.2 along a, with a harmonic mean of 47.0."]}, "run_times": {"this_property": ["r²SCAN+rVV10 single point with band energies, 3 runs (12 atoms, 135 k-points): from 23 s (bands at 58 k-points) to 45 s (bands at 320 k-points) on 16 vCPUs (AMD EPYC), summing to 94 s.", "BoltzTraP2, band interpolation and Boltzmann transport, 2 runs (12 atoms, 4 bands): 2 s (58 irreducible k-points) and 3 s (144 irreducible k-points) on 4 vCPUs (Intel Xeon).", "Together these used 25 vCPU-minutes."]}}